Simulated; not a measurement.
{"formula": "BaPH", "space_group": "R3m", "property": "effective masses", "method": {"name": "r²SCAN without spin–orbit coupling or phonons, as the bare bands' conductivity masses, averaged over each edge's carriers at 300 K", "program": "The DFT code and BoltzTraP2 26.3.1", "known_error": "In our tests against HSE06 with spin–orbit coupling, r²SCAN's mean masses were 8% off for the electrons of 12 semiconductors and 13% off for the holes of nine, which were mostly too light."}, "notes": ["A carrier's mass is the harmonic mean over directions.", "The distance to the next band is the least at one k-point, among the states within 0.1 eV of the edge.", "Spin–orbit coupling splits a degenerate valence top, and can make the holes' density-of-states mass lighter.", "Coordinates of k are in the reciprocal axes of the conventional cell."], "structure": {"cell": {"a": 4.924, "c": 10.667}, "sites": [["Ba", "3a", 0, 0, 0], ["P", "3a", 0, 0, 0.4968], ["H", "3a", 0, 0, 0.3617]], "relaxed_in": "r²SCAN", "starting_structure": "a calculated one from the Open Quantum Materials Database"}, "values": {"electron_mass_mₑ": 0.46, "electron_masses_by_direction_mₑ": {"in the ab plane": 0.51, "along c": 0.39}, "electron_density_of_states_mass_mₑ": 1.2, "effective_density_of_conduction_states_at_300_K_per_cm3": 3.1e+19, "conduction_bottom_at": "zone-boundary point k = (0, 0.5, 1)", "distance_to_the_next_conduction_band_eV": 3.39, "hole_mass_mₑ": 0.52, "hole_masses_by_direction_mₑ": {"in the ab plane": 0.51, "along c": 0.56}, "hole_density_of_states_mass_mₑ": 0.9, "effective_density_of_valence_states_at_300_K_per_cm3": 2.1e+19, "valence_top_at": "Γ", "distance_to_the_next_valence_band_eV": 0.0}, "ground_state": {"method": "r²SCAN", "program": "dft", "energy_above_hull_meV_per_atom": 0, "magnetic_order": "none"}, "notes_on_the_results": {"notes": ["Two bands meet at the valence top, to within 5 meV.", "The remaining notes are on the crystal's structure and ground state.", "At its size, the gap in r²SCAN is typically 20 to 40% too narrow, by our tests, and can be under half the real one."]}, "run_times": {"this_property": ["r²SCAN single point with band energies, 6 runs (3 atoms, 5×5×5 k-mesh): from 4 s (bands at 215 k-points) to 6 s (bands at 320 k-points) on 4 vCPUs (AMD EPYC), summing to 30 s.", "BoltzTraP2, band interpolation and Boltzmann transport (3 atoms, 3 bands, 567 irreducible k-points): 37 s on 4 vCPUs (Intel Xeon).", "Together these used 4.5 vCPU-minutes."]}}